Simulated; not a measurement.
{"formula": "Th2Pd", "space_group": "I4/mcm", "property": "electric field gradients and quadrupole couplings", "method": {"name": "r²SCAN", "program": "our DFT code", "known_error": "In our tests on 74 crystals, 83 quadrupole couplings of various elements lay typically 10% from the measured ones, and within 25% four times in five, though small ones can be far off."}, "notes": ["The gradients are for atoms at rest. Vzz is the tensor's principal value of largest size. A coupling is the size of eQVzz/h, for the isotope's tabulated quadrupole moment Q (Stone, IAEA, INDC(NDS)-0833, 2021).", "Spin–orbit coupling is left out, which can move the gradients at and beside Th. In our tests it moved some heavy elements' by next to nothing, and Bi's in Bi₂Se₃ by over half.", "The gradient at Pd is what is left of large parts that cancel. In our repeats of gradients over 0.3 × 10²¹ V/m² that passed our other checks, our DFT code's and VASP's sizes differed by over a quarter at 3 of 36 sites of Pd and 12 of 55 of Pt.", "We haven't compared a gradient at Th with measurement, so the known error doesn't cover it."], "caution": "Some of these results are doubtful; see the notes after them.", "structure": {"cell": {"a": 7.326, "c": 5.953}, "sites": [["Th", "8h", 0.1625, 0.6625, 0], ["Pd", "4a", 0, 0, 0.25]], "relaxed_in": "r²SCAN", "starting_structure": "a measured one from the Crystallography Open Database"}, "values": {"sites": {"Th": {"Vzz_1e21_V_per_m2": -40.1, "asymmetry": 0.36, "isotope": "229Th", "quadrupole_coupling_size_MHz": 3017, "highest_NQR_line_MHz": 884}, "Pd": {"Vzz_1e21_V_per_m2": -5.37, "asymmetry": 0.0, "Vzz_axis": "along c (towards a neighbouring Pd)", "isotope": "105Pd", "quadrupole_coupling_size_MHz": 85.7, "highest_NQR_line_MHz": 25.7}}}, "ground_state": {"method": "r²SCAN", "program": "our DFT code", "energy_above_hull_meV_per_atom": 1, "magnetic_order": "none"}, "notes_on_the_results": {"notes": ["By Löwdin's projections, Pd's d orbitals hold 9.18 electrons, and dxy + dx²−y² − (dxz + dyz)/2 − dz² is −0.03, with z along the axis of Vzz. These counts move charge from anions to cations, so they compare only between sites with like neighbours, and to about 0.03 electron. A positive imbalance makes Vzz more positive, but uneven p orbitals, which aren't counted, often outweigh it.", "At Th, a coarser mesh of k-points may change the gradient by up to a quarter, or by 0.04 × 10²¹ V/m² where it is small."]}, "run_times": {"this_property": ["Our DFT code, r²SCAN single point with electric field gradients (6 atoms, 14×14×14 k-mesh): 9 s on 16 vCPUs (AMD EPYC).", "Our DFT code, r²SCAN single point with electric field gradients (6 atoms, 11×11×11 k-mesh): 17 s on 4 vCPUs (AMD EPYC).", "Our DFT code, r²SCAN single point (6 atoms, 9×9×9 k-mesh): 15 s on 4 vCPUs (AMD EPYC).", "Together these used 4.5 vCPU-minutes."]}}